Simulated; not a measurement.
{"formula": "YBiO4", "space_group": "P2_1/c", "property": "infrared spectrum", "method": {"name": "r²SCAN, from the harmonic vibrations at Γ and the Born charges", "program": "dft", "known_error": "In our tests of r²SCAN on 200 measured infrared and Raman lines of 41 crystals, half of the frequencies were within 1.6% and nine in ten within 7%, soft ones worst, but no intensity was compared with a measurement."}, "notes": ["By symmetry, the optical modes are 18Ag + 18Bg, seen in Raman spectra alone; and 17Au + 16Bu, seen in infrared spectra alone.", "Only a few kinds of bond are examined in naming a mode's motion, so it may also stretch others.", "The lines are at their harmonic, transverse frequencies. Stability away from Γ wasn't calculated. Intensities are areas, averaged over directions and for a mole of the formula as it's written. A relative one has the largest as 100, and is null where symmetry forbids the line. Brackets give the direction of the field that is absorbed. Only the main shares of the kinetic energy are given.", "The values leave out spin–orbit coupling.", "The remaining notes are on the crystal's structure and ground state.", "The gap in r²SCAN is typically 20 to 30% too narrow, by our tests."], "caution": "Some of these results are doubtful; see the notes after them.", "values": {"infrared_active_lines": 33, "strongest_line_cm-1": 401, "its_intensity_km_per_mol": 693, "total_intensity_km_per_mol": 4951, "highest_polar_longitudinal_frequency_cm-1": 678, "lines": [{"frequency_cm-1": 70, "symmetry": "Bg", "relative_intensity": null, "raman_active": true, "kinetic_energy": "Bi 53%, Y 33%"}, {"frequency_cm-1": 75, "symmetry": "Ag", "relative_intensity": null, "raman_active": true, "kinetic_energy": "Bi 86%"}, {"frequency_cm-1": 95, "symmetry": "Au (∥ b)", "relative_intensity": 19, "raman_active": false, "kinetic_energy": "O 59%, Y 40%"}, {"frequency_cm-1": 95, "symmetry": "Ag", "relative_intensity": null, "raman_active": true, "kinetic_energy": "Bi 63%, O 20%, Y 17%"}, {"frequency_cm-1": 106, "symmetry": "Bg", "relative_intensity": null, "raman_active": true, "kinetic_energy": "Bi 63%, Y 20%, O 18%"}, {"frequency_cm-1": 117, "symmetry": "Bu (⊥ b)", "relative_intensity": 7, "raman_active": false, "kinetic_energy": "Y 47%, Bi 35%, O 18%"}, {"frequency_cm-1": 119, "symmetry": "Ag", "relative_intensity": null, "raman_active": true, "kinetic_energy": "Y 62%, Bi 24%"}, {"frequency_cm-1": 125, "symmetry": "Au (∥ b)", "relative_intensity": 3, "raman_active": false, "kinetic_energy": "Bi 40%, Y 36%, O 24%"}, {"frequency_cm-1": 133, "symmetry": "Bg", "relative_intensity": null, "raman_active": true, "kinetic_energy": "Bi 49%, Y 36%"}, {"frequency_cm-1": 143, "symmetry": "Au (∥ b)", "relative_intensity": 3, "raman_active": false, "kinetic_energy": "Bi 70%, O 23%"}, {"frequency_cm-1": 145, "symmetry": "Ag", "relative_intensity": null, "raman_active": true, "kinetic_energy": "Bi 79%, O 16%"}, {"frequency_cm-1": 147, "symmetry": "Bu (⊥ b)", "relative_intensity": 10, "raman_active": false, "kinetic_energy": "Bi 39%, Y 38%, O 23%"}, {"frequency_cm-1": 159, "symmetry": "Ag", "relative_intensity": null, "raman_active": true, "kinetic_energy": "Y 88%"}, {"frequency_cm-1": 159, "symmetry": "Bu (⊥ b)", "relative_intensity": 14, "raman_active": false, "kinetic_energy": "Bi 44%, O 36%, Y 20%"}, {"frequency_cm-1": 164, "symmetry": "Bg", "relative_intensity": null, "raman_active": true, "kinetic_energy": "Bi 48%, O 28%, Y 23%"}, {"frequency_cm-1": 168, "symmetry": "Bg", "relative_intensity": null, "raman_active": true, "kinetic_energy": "Y 51%, O 43%"}, {"frequency_cm-1": 168, "symmetry": "Ag", "relative_intensity": null, "raman_active": true, "kinetic_energy": "Y 81%"}, {"frequency_cm-1": 170, "symmetry": "Au (∥ b)", "relative_intensity": 0, "raman_active": false, "kinetic_energy": "Y 44%, Bi 37%, O 19%"}, {"frequency_cm-1": 181, "symmetry": "Bu (⊥ b)", "relative_intensity": 12, "raman_active": false, "kinetic_energy": "Y 77%, O 20%"}, {"frequency_cm-1": 181, "symmetry": "Au (∥ b)", "relative_intensity": 0, "raman_active": false, "kinetic_energy": "Y 65%, O 20%"}, {"frequency_cm-1": 186, "symmetry": "Au (∥ b)", "relative_intensity": 0, "raman_active": false, "kinetic_energy": "O 82%"}, {"frequency_cm-1": 193, "symmetry": "Bu (⊥ b)", "relative_intensity": 13, "raman_active": false, "kinetic_energy": "O 53%, Y 32%, Bi 15%"}, {"frequency_cm-1": 206, "symmetry": "Bg", "relative_intensity": null, "raman_active": true, "kinetic_energy": "Y 44%, O 36%, Bi 20%"}, {"frequency_cm-1": 218, "symmetry": "Ag", "relative_intensity": null, "raman_active": true, "kinetic_energy": "O 93%"}, {"frequency_cm-1": 220, "symmetry": "Bu (⊥ b)", "relative_intensity": 16, "raman_active": false, "kinetic_energy": "O 96%"}, {"frequency_cm-1": 234, "symmetry": "Au (∥ b)", "relative_intensity": 8, "raman_active": false, "kinetic_energy": "O 64%, Bi 20%, Y 16%"}, {"frequency_cm-1": 240, "symmetry": "Bu (⊥ b)", "relative_intensity": 8, "raman_active": false, "kinetic_energy": "O 60%, Bi 23%, Y 17%"}, {"frequency_cm-1": 250, "symmetry": "Bg", "relative_intensity": null, "raman_active": true, "kinetic_energy": "O 60%, Y 32%"}, {"frequency_cm-1": 251, "symmetry": "Ag", "relative_intensity": null, "raman_active": true, "kinetic_energy": "O 79%"}, {"frequency_cm-1": 263, "symmetry": "Au (∥ b)", "relative_intensity": 14, "raman_active": false, "kinetic_energy": "O 61%, Bi 20%, Y 19%"}, {"frequency_cm-1": 271, "symmetry": "Bu (⊥ b)", "relative_intensity": 42, "raman_active": false, "kinetic_energy": "O 91%"}, {"frequency_cm-1": 272, "symmetry": "Bg", "relative_intensity": null, "raman_active": true, "kinetic_energy": "O 50%, Y 33%, Bi 18%"}, {"frequency_cm-1": 288, "symmetry": "Au (∥ b)", "relative_intensity": 2, "raman_active": false, "kinetic_energy": "O 63%, Y 26%"}, {"frequency_cm-1": 297, "symmetry": "Ag", "relative_intensity": null, "raman_active": true, "kinetic_energy": "O 98%"}, {"frequency_cm-1": 298, "symmetry": "Bg", "relative_intensity": null, "raman_active": true, "kinetic_energy": "O 86%"}, {"frequency_cm-1": 316, "symmetry": "Ag", "relative_intensity": null, "raman_active": true, "kinetic_energy": "O 86%"}, {"frequency_cm-1": 322, "symmetry": "Bu (⊥ b)", "relative_intensity": 95, "raman_active": false, "kinetic_energy": "O 92%"}, {"frequency_cm-1": 337, "symmetry": "Bg", "relative_intensity": null, "raman_active": true, "kinetic_energy": "O 82%"}, {"frequency_cm-1": 342, "symmetry": "Ag", "relative_intensity": null, "raman_active": true, "kinetic_energy": "O 94%"}, {"frequency_cm-1": 343, "symmetry": "Au (∥ b)", "relative_intensity": 0, "raman_active": false, "kinetic_energy": "O 92%"}, {"frequency_cm-1": 368, "symmetry": "Au (∥ b)", "relative_intensity": 83, "raman_active": false, "kinetic_energy": "O 91%", "motion": "stretches Bi–O"}, {"frequency_cm-1": 370, "symmetry": "Bg", "relative_intensity": null, "raman_active": true, "kinetic_energy": "O 95%"}, {"frequency_cm-1": 387, "symmetry": "Ag", "relative_intensity": null, "raman_active": true, "kinetic_energy": "O 96%", "motion": "stretches Bi–O"}, {"frequency_cm-1": 401, "symmetry": "Bu (⊥ b)", "relative_intensity": 100, "raman_active": false, "kinetic_energy": "O 94%", "motion": "stretches Bi–O"}, {"frequency_cm-1": 405, "symmetry": "Bu (⊥ b)", "relative_intensity": 16, "raman_active": false, "kinetic_energy": "O 96%"}, {"frequency_cm-1": 412, "symmetry": "Bg", "relative_intensity": null, "raman_active": true, "kinetic_energy": "O 91%"}, {"frequency_cm-1": 432, "symmetry": "Au (∥ b)", "relative_intensity": 45, "raman_active": false, "kinetic_energy": "O 96%"}, {"frequency_cm-1": 433, "symmetry": "Bg", "relative_intensity": null, "raman_active": true, "kinetic_energy": "O 92%"}, {"frequency_cm-1": 444, "symmetry": "Ag", "relative_intensity": null, "raman_active": true, "kinetic_energy": "O 97%"}, {"frequency_cm-1": 453, "symmetry": "Ag", "relative_intensity": null, "raman_active": true, "kinetic_energy": "O 96%", "motion": "stretches Bi–O"}, {"frequency_cm-1": 455, "symmetry": "Au (∥ b)", "relative_intensity": 42, "raman_active": false, "kinetic_energy": "O 95%"}, {"frequency_cm-1": 471, "symmetry": "Bu (⊥ b)", "relative_intensity": 47, "raman_active": false, "kinetic_energy": "O 95%", "motion": "stretches Bi–O"}, {"frequency_cm-1": 481, "symmetry": "Bg", "relative_intensity": null, "raman_active": true, "kinetic_energy": "O 98%", "motion": "stretches Bi–O"}, {"frequency_cm-1": 486, "symmetry": "Ag", "relative_intensity": null, "raman_active": true, "kinetic_energy": "O 98%"}, {"frequency_cm-1": 506, "symmetry": "Bu (⊥ b)", "relative_intensity": 45, "raman_active": false, "kinetic_energy": "O 98%", "motion": "stretches Bi–O"}, {"frequency_cm-1": 517, "symmetry": "Bg", "relative_intensity": null, "raman_active": true, "kinetic_energy": "O 97%", "motion": "stretches Bi–O"}, {"frequency_cm-1": 528, "symmetry": "Au (∥ b)", "relative_intensity": 0, "raman_active": false, "kinetic_energy": "O 98%"}, {"frequency_cm-1": 555, "symmetry": "Au (∥ b)", "relative_intensity": 3, "raman_active": false, "kinetic_energy": "O 98%", "motion": "stretches Bi–O"}, {"frequency_cm-1": 568, "symmetry": "Ag", "relative_intensity": null, "raman_active": true, "kinetic_energy": "O 98%", "motion": "stretches Bi–O"}, {"frequency_cm-1": 574, "symmetry": "Bg", "relative_intensity": null, "raman_active": true, "kinetic_energy": "O 97%", "motion": "stretches Bi–O"}, {"frequency_cm-1": 584, "symmetry": "Au (∥ b)", "relative_intensity": 17, "raman_active": false, "kinetic_energy": "O 98%", "motion": "stretches Bi–O"}, {"frequency_cm-1": 599, "symmetry": "Bu (⊥ b)", "relative_intensity": 39, "raman_active": false, "kinetic_energy": "O 98%", "motion": "stretches Bi–O"}, {"frequency_cm-1": 602, "symmetry": "Ag", "relative_intensity": null, "raman_active": true, "kinetic_energy": "O 97%", "motion": "stretches Bi–O"}, {"frequency_cm-1": 605, "symmetry": "Bg", "relative_intensity": null, "raman_active": true, "kinetic_energy": "O 97%", "motion": "stretches Bi–O"}, {"frequency_cm-1": 628, "symmetry": "Bu (⊥ b)", "relative_intensity": 4, "raman_active": false, "kinetic_energy": "O 99%", "motion": "stretches Bi–O"}, {"frequency_cm-1": 633, "symmetry": "Bu (⊥ b)", "relative_intensity": 5, "raman_active": false, "kinetic_energy": "O 97%", "motion": "stretches Bi–O"}, {"frequency_cm-1": 640, "symmetry": "Ag", "relative_intensity": null, "raman_active": true, "kinetic_energy": "O 97%", "motion": "stretches Bi–O"}, {"frequency_cm-1": 654, "symmetry": "Bg", "relative_intensity": null, "raman_active": true, "kinetic_energy": "O 99%", "motion": "stretches Bi–O"}, {"frequency_cm-1": 670, "symmetry": "Au (∥ b)", "relative_intensity": 4, "raman_active": false, "kinetic_energy": "O 98%", "motion": "stretches Bi–O"}]}, "structure": {"cell": {"a": 7.716, "b": 5.446, "c": 7.712, "beta": 96.36}, "sites": [["Y", "4e", 0.1343, 0.2315, 0.3858], ["Bi", "4e", 0.3389, 0.7275, 0.1795], ["O", "4e", 0.1085, 0.5074, 0.1663], ["O", "4e", 0.1623, 0.0037, 0.112], ["O", "4e", 0.3296, 0.5941, 0.9249], ["O", "4e", 0.419, 0.0986, 0.8215]], "relaxed_in": "r²SCAN", "starting_structure": "a calculated one from the Alexandria database"}, "ground_state": {"method": "r²SCAN", "program": "dft", "energy_above_hull_meV_per_atom": 0, "magnetic_order": "none"}, "notes_on_the_results": {"notes": ["The second strongest line, at 322 cm⁻¹, is 95% as strong as the strongest, so a small error could make them change places.", "The Born charges, as means over directions and each element's atoms, are 4.04 for Y, 5.02 for Bi and −2.26 for O. A line's dipole needn't follow from the mean Born charges, since their principal values run from −3.08 to −1.27 for O."]}, "run_times": {"this_property": ["r²SCAN DFPT Γ-point phonons, permittivity and Born charges with their ground state (24 atoms, 72 k-points, further k-points of its own for the field's response): 6.9 min on 16 vCPUs (Intel Xeon)."]}}